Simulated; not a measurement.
{"formula": "CaFeF5", "space_group": "P2_1/c", "property": "band gap", "method": {"name": "HSE06, without phonons or spin–orbit coupling", "program": "dft", "known_error": "In our tests on 44 magnetic insulators of 3d metals, HSE06 missed the measured gap, mostly an edge of absorption, by 0.7 eV on average, and was usually too wide."}, "notes": ["Excitations within a partly filled d shell can absorb light far below this gap.", "Coordinates of k are in the reciprocal axes of the conventional cell.", "The remaining notes are on the crystal's structure and ground state.", "r²SCAN+U can choose the wrong magnetic order, or give one to a crystal that really has none."], "values": {"band_gap_eV": 5.1, "gap_type": "indirect, but nearly direct", "valence_top_at": "Γ", "conduction_bottom_at": "zone-boundary point k = (0.5, 0, −0.5)", "least_direct_gap_eV": 5.11, "least_direct_gap_at": "zone-boundary point k = (0.5, 0, 0)", "sizes_of_the_largest_moments_within_atomic_spheres_μB": {"Fe": 4.07, "F": 0.12}}, "structure": {"cell": {"a": 5.494, "b": 10.118, "c": 7.601, "beta": 109.79}, "sites": [["Ca", "4e", 0.0308, 0.02, 0.2549], ["Fe", "4e", 0.3934, 0.2457, 0.6], ["F", "4e", 0.104, 0.1196, 0.5551], ["F", "4e", 0.1434, 0.1117, 0.0037], ["F", "4e", 0.3254, 0.64, 0.3615], ["F", "4e", 0.3467, 0.2023, 0.3371], ["F", "4e", 0.3867, 0.6004, 0.8089]], "relaxed_in": "r²SCAN+U (U = 2.5 eV on Fe)", "starting_structure": "a measured one from the Crystallography Open Database"}, "ground_state": {"method": "r²SCAN+U", "program": "dft", "energy_above_hull_meV_per_atom": 15, "band_gap_eV": 3.75, "magnetic_order": "antiferromagnetic"}, "run_times": {"this_property": ["HSE06 single point with band energies (28 atoms, 12 k-points, bands at 3 k-points, spin-polarised): 78 s on 16 vCPUs (AMD EPYC)."]}}